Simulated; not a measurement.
{"step": "cyclo[C(CH2CH3)CCHCHCH]* + O* → cyclo[C(CHCH3)CCHCHCH]* + OH*", "face": "Ru(10-15)", "about": "Part of a network of reactions for the thermal atomic layer deposition of Ru on itself. The slab was cut from the crystal at rev-vdW-DF2's lattice (a = 2.711, c = 4.276 Å), and is 7.2 Å thick, with its lowest 50% of atoms held. It has narrow (0001) terraces, between steps of both close-packed sorts. In rev-vdW-DF2's tests of this slab with Cl, CO and an adatom, a finer k-mesh than the energies' moved an energy of adsorption by up to 0.01 eV (0.6%), a wider cell (where the site was the same) by 0.01 eV (0.6%), and more held layers by 0.13 eV (7.0%), where the percentages are of those energies' mean size.", "method": "Plane-wave PAW DFT in our DFT code. rev-vdW-DF2 made the structures and vibrations, from starts that learned potentials proposed, and r²SCAN+rVV10, optB88-vdW and RPBE are single points on those structures. optB88-vdW is close kin to rev-vdW-DF2, so their agreement shows little, and RPBE has no dispersion, so it binds large fragments too weakly. A star marks what is adsorbed. Each fragment is alone in its cell on a clean face, where a film that grows is crowded and rough. Energies are electronic, with no zero-point energy unless they say so. The slab is Ru80, with its lowest 40 atoms held, in a cell of 1.35 nm² by 25 Å, with a dipole correction. Its k-mesh is 2×2 shifted for structures and 3×3 for energies, which are extrapolated from a Gaussian smearing of 0.2 eV. Each energy had a search for lower electronic states. rev-vdW-DF2's also tested for a magnet, and the other methods have spin only where it found one. Wavenumbers are with the slab held still, so by the reduced mass the stretch of a bond to one of its atoms is too low, by up to about half where that atom is much the lighter. Reactants and products are each at their lowest found, and apart, from runs that aren't among those timed here. Atoms count as bonded within 1.22 times the sum of their covalent radii plus 0.1 Å, and hollows of different stacking aren't told apart.", "search": "The learned potential PET-MAD began 18 scans and 40 guesses with the bonds half made, and refined the lowest, which it also tried at 24 other places. Another learned potential climbed from 32 copies of the lowest tops. DFT tried 1 of the lowest paths, and a lower one may exist. Moves between sites and conformers are taken to be faster than the step. One calculator jumped between all these structures, which is the likely cause of any warning on its trajectory's energy.", "known_errors": ["Against 15 barriers of small molecules on Ru, Rh, Ir and NiAl, derived from measurements (three are those of functionals that match molecular beams, one of them RPBE), the mean absolute error was 0.41 eV (46% of the mean size) in rev-vdW-DF2, 0.50 (55%) in r²SCAN+rVV10, 0.35 (39%) in optB88-vdW and 0.16 (18%) in RPBE. On average rev-vdW-DF2 put the 7 from the gas 0.56 eV (77%) too low, the 5 splittings on the surface 0.29 eV (31%) too low and the 3 recombinations 0.28 eV (22%) too high. In rev-vdW-DF2, 29 differences between them of over 0.2 eV (0.87 on average) were 58% off, and 86% had the right sign. So rev-vdW-DF2 missed our pass mark (0.2 eV and 25%, with differences under 50% off and 85% right in sign). RPBE met it. Trends between faces are barely tested. No measured case had a halogen, a precursor or a large ligand, or was on Mo or a silicide.", "A random 162 steps were searched again on PET-MAD alone, about three times as hard and from another seed. In rev-vdW-DF2 its top was over 0.1 eV lower (about 14% of a typical barrier) in 24, and that much higher in 11. Only 10 of the lower ones were converged saddles that lead to the products, and those were at most 0.5 eV lower.", "As a test of the program alone, VASP made r²SCAN+rVV10 single points on the same structures for 1099 steps of smaller fragments without spin. Its barriers differed from our DFT code's by a mean 0.004 eV (0.6% of their mean size), and by at most 0.03."], "outcome": "The top is a saddle that was converged on DFT's forces, with a negative curvature along its mode. DFT relaxations from its two sides gave the structures before and after it. Those could stop at 0.05 eV/Å, so either may be a shelf and no true minimum.", "top_above_the_reactants_eV": {"rev-vdW-DF2": 1.21, "r²SCAN+rVV10": 1.29, "optB88-vdW": 1.31, "RPBE": 1.36, "range": "0.15 eV, 12% of their mean size (0.10 eV without RPBE)"}, "reaction_energy_eV": {"rev-vdW-DF2": 0.06, "r²SCAN+rVV10": 0.08, "optB88-vdW": 0.09, "RPBE": 0.11, "range": "0.05 eV, of values near zero (0.03 eV without RPBE)", "signs": "agree"}, "rates": {"about": "By transition-state theory, at kT/h over the highest in free energy of the top and the two sides, with no tunnelling, diffusion or count of equivalent paths. Where two fragments meet, a constant is per site, and is to be multiplied by both coverages. The adsorbate's atoms vibrate harmonically on a rigid slab, with imaginary modes and those under 50 cm⁻¹ raised to that, which understates the entropy of what is loosely bound.", "°C": [200, 300, 400], "forward": {"rev-vdW-DF2_zero_point_change_to_the_top_eV": -0.16, "rev-vdW-DF2_prefactor_over_the_top_at_300_°C_per_s": "4.8e+12", "log10_rate_constant_per_s": {"rev-vdW-DF2": [1.4, 3.5, 4.9], "r²SCAN+rVV10": [0.6, 2.8, 4.3], "optB88-vdW": [0.3, 2.5, 4.1], "RPBE": [-0.2, 2.1, 3.8], "range": [1.6, 1.4, 1.1], "range_without_RPBE": [1.1, 1.0, 0.8]}}, "backward": {"rev-vdW-DF2_zero_point_change_to_the_top_eV": -0.14, "rev-vdW-DF2_prefactor_over_the_top_at_300_°C_per_s": "4.0e+12", "log10_rate_constant_per_s": {"rev-vdW-DF2": [1.9, 3.8, 5.1], "r²SCAN+rVV10": [1.2, 3.2, 4.7], "optB88-vdW": [1.0, 3.1, 4.5], "RPBE": [0.8, 2.9, 4.4], "range": [1.1, 0.9, 0.7], "range_without_RPBE": [0.9, 0.7, 0.6]}}}, "in_rev-vdW-DF2": {"apart": {"cyclo[C(CH2CH3)CCHCHCH]*": "C to 2 Ru (×2); C to 3 Ru; C to 1 Ru (×2)", "O*": "O to 2 Ru", "cyclo[C(CHCH3)CCHCHCH]*": "C to 1 Ru (×4); C to 3 Ru; C to 2 Ru", "OH*": "O to 2 Ru"}, "along_the_path": {"before": {"eV_against_the_top_on_the_structures_mesh": -1.29, "parting_C5–H6_Å": 1.13, "forming_H6–O16_Å": 3.11, "bonded": "H to 1 Ru; C to 2 Ru (×2); C to 3 Ru; C to 1 Ru (×2); O to 2 Ru"}, "top": {"eV_against_the_top_on_the_structures_mesh": 0.0, "parting_C5–H6_Å": 1.56, "forming_H6–O16_Å": 1.38, "bonded": "C to 1 Ru (×4); H to 1 Ru; C to 3 Ru; C to 2 Ru; O to 2 Ru"}, "after": {"eV_against_the_top_on_the_structures_mesh": -1.1, "parting_C5–H6_Å": 3.02, "forming_H6–O16_Å": 0.98, "bonded": "C to 1 Ru (×4); C to 3 Ru; C to 2 Ru; O to 2 Ru"}}, "at_the_top": {"bonds_to_the_slab_Å": {"C5–Ru(s)": [2.31], "H6–Ru(s)": [1.92], "C8–Ru(s)": [2.3], "C9–Ru(s)": [2.01, 2.36, 2.45], "C10–Ru(s)": [2.34, 2.46], "C12–Ru(s)": [2.24], "C14–Ru(s)": [2.12], "O16–Ru(s)": [1.99, 1.99]}, "own_bonds_Å": {"C1–C5": 1.52, "C5–C8": 1.51, "C8–C9": 1.47, "C9–C10": 1.48, "C10–C12": 1.46, "C8–C14": 1.48, "C12–C14": 1.47}, "bader_charge_e": -1.46, "bader_charges_e": {"C1": 0.01, "C5": -0.19, "C8": -0.09, "C9": -0.31, "C10": -0.18, "C12": -0.16, "C14": -0.16, "O16": -0.91}, "work_function_eV": {"clean": 4.87, "with_it": 4.53}, "d_band_centre_of_the_bonded_atoms_when_clean_eV": -1.44, "largest_move_of_a_slab_atom_Å": 0.1, "wavenumbers_cm-1": "1522i 99 113 125 204 215 234 255 268 297 335 356 422 447 519 556 574 629 713 738 754 766 841 856 936 947 989 996 1008 1021 1051 1116 1161 1213 1234 1270 1279 1313 1342 1393 1422 2805 2838 2928 2985 3038 3050 3074", "structure_Å": "C1 0.00 0.00 1.96; H2 0.51 -0.17 2.93; H3 -0.85 0.68 2.15; H4 0.70 0.54 1.29; C5 -0.47 -1.31 1.34; H6 -2.00 -1.24 1.10; H7 -0.98 -1.90 2.14; C8 0.64 -2.24 0.89; C9 0.34 -3.59 0.43; C10 1.39 -4.51 0.94; H11 1.13 -5.51 1.29; C12 2.39 -3.68 1.61; H13 3.02 -4.05 2.42; C14 1.97 -2.28 1.56; H15 2.23 -1.58 2.36; O16 -3.34 -1.31 1.43; Ru(s) -1.46 -1.09 -0.73; Ru(s) 0.84 -2.19 -1.41; Ru(s) 1.15 -4.91 -1.48; Ru(s) -1.29 -3.85 -0.71; Ru(s) 3.48 -4.63 -0.11; Ru(s) 3.21 -1.94 -0.12; Ru(s) -3.46 -2.74 0.05; Ru(s) -3.73 0.07 0.06"}}, "run_times": ["a search for a fragment's poses with the learned potential PET-MAD (95 atoms): 699 s on 16 vCPUs (Intel Xeon).", "a search for a step's saddles with the learned potential PET-MAD (96 atoms): 1,263 s on 16 vCPUs (AMD EPYC).", "rev-vdW-DF2 search for a saddle and its ends in our DFT code, with the learned potential PET-MAD choosing the steps (96 atoms): 642 s on 16 vCPUs (AMD EPYC).", "rev-vdW-DF2 relaxation of a slab in our DFT code (80 atoms): 45 s on 16 vCPUs (AMD EPYC).", "rev-vdW-DF2 single point on a slab in our DFT code, with a search for lower electronic states, 3 runs (80 to 96 atoms): 31 to 407 s each on 16 vCPUs (AMD EPYC).", "r²SCAN+rVV10 single point on a slab in our DFT code, with a search for lower electronic states, 2 runs (80 to 96 atoms): 170 to 466 s each on 16 vCPUs (AMD EPYC, Intel Xeon).", "optB88-vdW single point on a slab in our DFT code, with a search for lower electronic states, 2 runs (80 to 96 atoms): 45 to 119 s each on 16 vCPUs (AMD EPYC).", "RPBE single point on a slab in our DFT code, with a search for lower electronic states, 2 runs (80 to 96 atoms): 39 to 108 s each on 16 vCPUs (AMD EPYC, Intel Xeon).", "searches for saddles and their ends with a learned potential, and not DFT (96 atoms): 18 s on one shared H100.", "rev-vdW-DF2 force constants of an adsorbate by finite differences in our DFT code, 3 runs (96 atoms): 781 to 871 s each on 16 vCPUs (AMD EPYC)."]}